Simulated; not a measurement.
{"formula": "Rb3BeH5", "space_group": "I4/mcm", "property": "effective masses", "method": {"name": "r²SCAN without spin–orbit coupling or phonons, as the bare bands' conductivity masses, averaged over each edge's carriers at 300 K", "program": "The DFT code and BoltzTraP2 26.3.1", "known_error": "In our tests against HSE06 with spin–orbit coupling, r²SCAN's mean masses were 8% off for the electrons of 12 semiconductors and 13% off for the holes of nine, which were mostly too light."}, "notes": ["A carrier's mass is the harmonic mean over directions.", "The distance to the next band is the least at one k-point, among the states within 0.1 eV of the edge.", "Coordinates of k are in the reciprocal axes of the conventional cell.", "The remaining notes are on the crystal's structure and ground state.", "The gap in r²SCAN is typically 20 to 30% too narrow, by our tests."], "structure": {"cell": {"a": 7.688, "c": 11.185}, "sites": [["Rb", "4a", 0, 0, 0.25], ["Rb", "8h", 0.1769, 0.6769, 0], ["Be", "4b", 0, 0.5, 0.25], ["H", "4c", 0, 0, 0], ["H", "16l", 0.1098, 0.6098, 0.3267]], "relaxed_in": "r²SCAN", "starting_structure": "a calculated one from the Alexandria database"}, "values": {"electron_mass_mₑ": 0.98, "electron_masses_by_direction_mₑ": {"in the ab plane": 1.5, "along c": 0.57}, "electron_density_of_states_mass_mₑ": 2.3, "effective_density_of_conduction_states_at_300_K_per_cm3": 8.6e+19, "conduction_bottom_at": "near k = (0.2, 0, 0)", "distance_to_the_next_conduction_band_eV": 0.0, "hole_mass_mₑ": 1.1, "hole_masses_by_direction_mₑ": {"in the ab plane": 1.3, "along c": 0.82}, "hole_density_of_states_mass_mₑ": 1.0, "effective_density_of_valence_states_at_300_K_per_cm3": 2.7e+19, "valence_top_at": "Γ", "distance_to_the_next_valence_band_eV": 1.01}, "ground_state": {"method": "r²SCAN", "program": "dft", "energy_above_hull_meV_per_atom": 8, "magnetic_order": "none"}, "run_times": {"this_property": ["r²SCAN single point with band energies, 2 runs (18 atoms, 3×3×3 k-mesh): 6 s (bands at 1 k-point) and 10 s (bands at 27 k-points) on 4 vCPUs.", "r²SCAN single point with band energies, 4 runs (18 atoms, 3×3×3 k-mesh): from 7 s (bands at 87 k-points) to 14 s (bands at 320 k-points) on 16 vCPUs (AMD EPYC), summing to 39 s.", "BoltzTraP2, band interpolation and Boltzmann transport (18 atoms, 5 bands, 250 irreducible k-points): 4 s on 4 vCPUs (Intel Xeon).", "Together these used 12 vCPU-minutes."]}}